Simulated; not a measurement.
{"formula": "CaSc2S4", "space_group": "Cmcm", "property": "dielectric response", "method": {"name": "r²SCAN perturbation theory, at 0 K", "program": "dft", "known_error": "In our tests against measurements, in r²SCAN, electronic permittivities over 5, in transition metals' compounds, were typically 16% too high (12 crystals)."}, "notes": ["In our tests on crystals that have gaps under 1.5 eV and no Pb or Bi, the electronic permittivity was up to 40% off.", "The indices and the reflectance, at normal incidence, hold well below the gap and above the vibrations, and the polarisability is by Clausius and Mossotti's relation. A single permittivity is a mean over directions, and the single index and the reflectance follow from the mean electronic permittivity. The principal indices are listed lowest first, and the birefringence is their spread.", "Tensors have x along a and y in the plane of a and b, and a Born tensor is that of the atom at its site's listed position, with a row for each direction of the field. An element's sites are numbered in the structure's order.", "The listed frequencies are harmonic, at Γ and transverse, with each degenerate set given once. Stability away from Γ wasn't calculated.", "The remaining notes are on the crystal's structure and ground state.", "The gap in r²SCAN is typically 20 to 30% too narrow, by our tests."], "caution": "Some of these results are doubtful; see the notes after them.", "structure": {"cell": {"a": 3.73, "b": 12.241, "c": 12.747}, "sites": [["Ca", "4c", 0, 0.1123, 0.25], ["Sc", "8f", 0, 0.3657, 0.069], ["S", "4a", 0, 0, 0], ["S", "4c", 0, 0.4468, 0.25], ["S", "8f", 0, 0.2704, 0.6138]], "relaxed_in": "r²SCAN", "starting_structure": "a calculated one from the Alexandria database"}, "values": {"static_permittivity": null, "electronic_permittivity": 6.82, "ionic_permittivity": null, "refractive_index": 2.61, "principal_refractive_indices": [2.592, 2.595, 2.647], "birefringence": 0.055, "reflectance_below_the_gap": 0.199, "electronic_polarisability_Å3_per_formula_unit": 22.9, "static_permittivity_tensor": null, "electronic_permittivity_tensor": [[7.01, 0, 0], [0, 6.73, 0], [0, 0, 6.72]], "born_charges_e": [{"site": "Ca", "mean": 2.65, "tensor": [[2.53, 0, 0], [0, 2.85, 0], [0, 0, 2.57]]}, {"site": "Sc", "mean": 3.98, "tensor": [[4.36, 0, 0], [0, 3.79, 0.32], [0, 0.55, 3.8]]}, {"site": "S1", "mean": -2.84, "tensor": [[-3.68, 0, 0], [0, -2.98, 0.78], [0, 0.82, -1.87]]}, {"site": "S2", "mean": -2.7, "tensor": [[-1.6, 0, 0], [0, -2.4, 0], [0, 0, -4.11]]}, {"site": "S3", "mean": -2.54, "tensor": [[-2.98, 0, 0], [0, -2.53, -0.04], [0, -0.08, -2.1]]}], "infrared_active_frequencies_cm-1": [23, 119, 126, 130, 155, 166, 202, 217, 225, 239, 243, 246, 266, 281, 284, 315, 333, 363], "permittivity_that_each_adds": null, "other_optical_frequencies_cm-1": [70, 99, 112, 127, 136, 144, 156, 208, 218, 222, 224, 236, 240, 249, 252, 254, 270, 287, 311, 337, 376], "highest_polar_longitudinal_frequency_cm-1": 407}, "ground_state": {"method": "r²SCAN", "program": "dft", "energy_above_hull_meV_per_atom": 10, "magnetic_order": "none"}, "notes_on_the_results": {"notes": ["The static permittivity is too unsure to count as a result. It rests on a polar vibration so soft, at 23 cm⁻¹, that a small error in the forces would change it by more than a fifth. As calculated, the static permittivity would be 20.9 along a, 17.6 along b and 59.5 along c, with a mean of 32.6. The polar vibrations' mean frequency, weighted by what each adds and taken over inverse squares, is only roughly 31 cm⁻¹.", "The lowest optical vibration's kinetic energy is 52% S, 25% Sc and 23% Ca, and the highest one's 73% S and 22% Sc.", "The structure's symmetry forbids piezoelectricity.", "The remaining notes are on the crystal's structure and ground state.", "The crystal lies 10 meV per atom above another structure of this formula, a measured one (COD 2106988) in space group Pnma."]}, "run_times": {"this_property": ["r²SCAN DFPT Γ-point phonons, permittivity and Born charges with their ground state (14 atoms, 80 k-points, further k-points of its own for the field's response): 1.7 min on 16 vCPUs (Intel Xeon).", "r²SCAN DFPT Γ-point phonons with their ground state (14 atoms, 192 k-points): 84 s on 16 vCPUs (Intel Xeon).", "Together these used 50 vCPU-minutes."]}}